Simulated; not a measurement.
{"formula": "CdZn(SCN)4", "space_group": "I-4", "property": "refractive index and optical absorption", "method": {"name": "r²SCAN by independent particles, moved to HSE06's gap, without excitons, local fields, phonons or spin–orbit coupling", "program": "dft", "known_error": "In our tests on 54 crystals with direct gaps over 1.2 eV, it missed the refractive index measured below the gap by 3% on average, while Abbe numbers were about a quarter too high, and absorption near the edge was often only half the measured."}, "notes": ["Local fields, which are strong in a molecule or a molecular ion, would lower the index most along its bonds, and can halve the birefringence.", "The remaining notes are on the crystal's structure and ground state.", "The gap in r²SCAN is typically 20 to 30% too narrow, by our tests."], "structure": {"cell": {"a": 11.115, "c": 4.548}, "sites": [["Cd", "2a", 0, 0, 0], ["Zn", "2c", 0, 0.5, 0.25], ["C", "8g", 0.0734, 0.2753, 0.8849], ["N", "8g", 0.0441, 0.3611, 0.0131], ["S", "8g", 0.1178, 0.1571, 0.6993]], "relaxed_in": "r²SCAN", "starting_structure": "a calculated one from the Materials Project"}, "values": {"refractive_index_at_long_wavelengths": 1.89, "electronic_permittivity": 3.56, "refractive_index_at_589_nm": 1.94, "refractive_index_at_589_nm_by_polarisation": {"across c": 1.99, "along c": 1.84}, "birefringence_at_long_wavelengths": 0.132, "birefringence_at_589_nm": 0.151, "abbe_number": 23, "onset_of_direct_absorption_at_1_per_μm_eV": 4.86, "onset_above_band_gap_eV": 0.18, "onset_of_direct_absorption_at_10_per_μm_eV": 4.98, "direct_absorption_at_589_nm_per_μm": 0, "efficiency_of_an_ideal_solar_cell_0.5_μm_thick_by_direct_absorption_percent": 0.0}, "ground_state": {"method": "r²SCAN", "program": "dft", "energy_above_hull_meV_per_atom": 271, "magnetic_order": "none"}, "notes_on_the_results": {"notes": ["Every transition is moved up by 0.79 eV, which makes the least direct gap 4.83 eV, as in HSE06. The band gap in HSE06 is 4.68 eV, and without phonons nothing is absorbed between the two.", "The transition across r²SCAN's least direct gap, at Γ, is weak: its Kane energy 2|p|²/m is 0.14 eV, as a mean over polarisations (0.00 across c and 0.41 along c). The first transition at that point whose mean Kane energy is 1 eV or more lies 0.52 eV higher.", "Some polarisation reaches 1 per μm at 4.83 eV, and at 4.93 eV all of them do, a spread of 0.10 eV. By axis, it is first reached at 4.93 eV across c and 4.83 eV along c.", "Up to 12 eV, the mean ε₂, smoothed by 0.1 eV, has 6 peaks, of which the lowest in energy and the most prominent are 1.7 at 5.1 eV, 6.7 at 5.7 eV, 7.5 at 6.3 eV and 2.4 at 9.5 eV.", "The onsets share the error of HSE06's gap. In our tests on crystals other than halides to which it gave 4 to 6 eV, HSE06 missed 14 measured band gaps by 0.4 eV on average, nearly always too narrow, and 28 edges of absorption by as much, either way."]}, "run_times": {"this_property": ["HSE06 single point with band energies (14 atoms, 24 k-points, bands at 1 k-point): 11 s on 16 vCPUs (AMD EPYC).", "r²SCAN single point with independent-particle optics (14 atoms, 81 k-points, 101 bands, k·p interpolation between the k-points): 95 s on 4 vCPUs (Intel Xeon).", "r²SCAN single point with independent-particle optics (14 atoms, 81 k-points, 1 k-point for the optics, 29 empty bands): 48 s on 4 vCPUs (Intel Xeon).", "Together these used 12 vCPU-minutes."]}}